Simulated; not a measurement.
{"formula": "Pd6Cu2In", "space_group": "C2/m", "property": "optical response and colour of a metal", "method": {"name": "r²SCAN", "program": "dft", "known_error": "In our tests on 21 metals, its reflectance near 633 nm missed the measured one by 4 percentage points in the median, but by 19 to 28 in copper, TiN and AuAl₂, and in an earlier test by 38 in VN."}, "notes": ["The spectrum is that of independent particles, without local fields or spin–orbit coupling. The free electrons' damping isn't calculated, but taken as 0.1 eV. The transitions between bands are smeared by 0.1 eV, and their lifetimes, which would smooth peaks and dips, are left out.", "A reflectance is a flat surface's at normal incidence, and the colour is that of its mirror reflection in daylight. They and ε are means over polarisations. The film is free-standing and has that mean ε, and the sunlight is AM1.5G. The sphere is far smaller than the wavelength, and a value for a range is a mean over photon energy.", "r²SCAN puts the filled d bands of Cu too high, so any transitions from them begin too low, in a true metal by some tenths of an eV.", "The lowest plasmon is taken as the first energy at which ε₁ rises through zero with an ε₂ under 2, or under 5 if that zero is sharp."], "values": {"unscreened_plasma_energy_of_free_electrons_eV": 4.22, "least_unscreened_plasma_energy_over_polarisations_eV": 3.83, "polarisation_of_plasmon_and_onset": "in the direction in which the crystal conducts best", "lowest_plasmon_eV": null, "interband_onset_eV": null, "reflectance_percent": {"450 nm": 60, "550 nm": 64, "633 nm": 66, "650 nm": 67}, "permittivity_at_633_nm": {"ε1": -11, "ε2": 19}, "interband_ε2": {"0.5 eV": 109, "0.75 eV": 67, "1 eV": 47, "1.25 eV": 38, "1.5 eV": 28, "2 eV": 19, "3 eV": 9.3, "5 eV": 5.5}, "plasmonic_quality_−ε1/ε2_at_633_nm": 0.57, "colour_CIELAB": {"L*": 84, "a*": 0, "b*": 4, "C*": 4}, "sunlight_absorbed_by_an_opaque_piece_percent": 32, "daylight_through_a_10_nm_film_percent": 24, "width_of_hyperbolic_range_eV": 0.0, "absorption_of_a_small_sphere_in_water_um2_per_um3": {"400 to 700 nm": 19, "700 to 1350 nm": 3.8}, "mean_interband_ε2_from_800_to_2500_nm": 54}, "structure": {"cell": {"a": 8.433, "b": 3.989, "c": 8.141, "beta": 104.7}, "sites": [["Pd", "4i", 0.0045, 0, 0.3309], ["Pd", "4i", 0.334, 0, 0.4463], ["Pd", "4i", 0.3374, 0, 0.1116], ["Cu", "4i", 0.3218, 0, 0.7665], ["In", "2a", 0, 0, 0]], "relaxed_in": "r²SCAN", "starting_structure": "a calculated one from the Alexandria database"}, "ground_state": {"method": "r²SCAN", "program": "dft", "energy_above_hull_meV_per_atom": 43, "magnetic_order": "none"}, "notes_on_the_results": {"notes": ["The free electrons' plasma energy is 4.22 eV (4.8 at 10° from c, 4.0 along b and 3.8 at 25° from a). The plasmon is given for light polarised in the direction in which the crystal conducts best. That polarisation's ε₁ first rises through zero at 7.41 eV, but with an ε₂ of 2.9 that is too damped to count as a plasmon. With such a loss a zero counts only if its width is under a fifth of its energy, and this one's width is more than that energy. That polarisation has no plasmon up to 24 eV.", "For light polarised in the direction in which the crystal conducts best, the ε₂ of the transitions between bands is already over 1 at 0.3 eV, the lowest energy that is looked at, so no onset is given.", "At 633 nm, depending on the polarisation, the reflectance runs from 64 to 68%, a contrast of 3 points by the unrounded values.", "The absorption of a small sphere of it in water has no strong, clear peak between 0.5 and 5 eV, but rises to 79 μm² per μm³ by 5 eV. The sphere's plasmon needs ε₁ near −3.5 and a small ε₂.", "From 6.93 eV to 7.45 eV, ε₁ is negative for one polarisation and positive for another. But to count as hyperbolic it has to be larger in size than ε₂ in both, and no such range is 0.05 eV wide. Within that stretch it comes nearest at 7.25 eV, where ε is −0.16 + 3.0i at 31° from c and 0.16 + 3.1i along b."]}, "run_times": {"this_property": ["r²SCAN single point with independent-particle optics (9 atoms, 540 k-points, 270-point k-mesh for the optics, 152 bands, k·p interpolation between the k-points): 74 s on 16 vCPUs (AMD EPYC)."]}}